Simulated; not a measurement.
{"series": "Knocking atoms off bare Ru(10-10), then modified (added O: 6 in the cell, or 6.5 per nm²), along the normal", "what_changes": "the kicked atoms", "about": "These values are gathered from the members' own records, and the series may have further members that aren't given here. A pair of members is compared in the methods that have both. The methods disagree on it if two put it in opposite orders, each by more than any stated margin, and it's otherwise too close to tell if one is within that margin. Signs are counted likewise. A percentage is null where the mean size is within the margin. Agreement between methods doesn't show that they're right.", "quantities": [{"quantity": "the least kick that takes it off, in eV", "methods_and_checks": ["Molecular dynamics in r²SCAN in VASP, on few k-points, with each threshold found to within 3%. Where surfaces are compared, each has one site, chosen for its few bonds to the host, and beside a foreign atom if any is. It needn't be the easiest site. A group's atoms all get the same velocity, and the threshold for a recoil of just one of them could be quite different. A sample was searched again in other functionals. Three thresholds in r²SCAN were checked against electron-beam damage. A threshold's largest part is the energy to free an atom, which was checked by 24 elements' cohesive energies, without zero-point or spin–orbit terms. In r²SCAN those are a mean of 0.36 eV (6%) off, and the differences between elements 0.51 eV (25%), of which 94% have the right sign. The three thresholds meet the marks that were set beforehand, but those differences miss theirs, of 20%, so a comparison between elemental solids is rough."], "members": [{"member": "O from atom 68, with 3 bonds to Ru", "r²SCAN": 5.94}, {"member": "Ru from atom 57, with 10 bonds to O and Ru", "note": "It probably has to squeeze past another atom. After a weaker kick it comes back while moving fast sideways, and might then bounce off.", "r²SCAN": 10.9}, {"member": "RuO from atom 57, with 11 bonds to O and Ru", "note": "The search was stopped unfinished, for want of computing time. A kick of 12.85 eV took the Ru off, as RuO. One of 10.2 eV didn't. It probably has to squeeze past another atom."}]}, {"quantity": "the frozen removal energy, in eV", "methods_and_checks": ["In VASP, on few k-points. The energy to take the kicked atoms far away with every atom frozen, theirs and the slab's, as single points on the r²SCAN structure. The slab and the free atoms are each neutral, and each the lowest that a few starting spins led to. The other methods start from r²SCAN's electronic states, and only rVV10 has long-range dispersion. Nothing relaxes, so it's more than a desorption energy. It can't be measured."], "members": [{"member": "O from atom 68, with 3 bonds to Ru", "r²SCAN": 5.5, "r²SCAN+rVV10": 5.62, "PBEsol": 6.26, "RPBE": 5.16}, {"member": "Ru from atom 57, with 10 bonds to O and Ru", "r²SCAN": 8.45, "r²SCAN+rVV10": 8.87, "PBEsol": 10.13, "RPBE": 7.63}, {"member": "RuO from atom 57, with 11 bonds to O and Ru", "r²SCAN": 9.47, "r²SCAN+rVV10": 9.98, "PBEsol": 10.87, "RPBE": 8.09}], "agreement": {"margin": 0.1, "all methods": {"on_each_member's_sign": {"agree": 3, "disagree": 0}, "on_each_pair's_order": {"agree": 3, "disagree": 0}}, "r²SCAN+rVV10 against r²SCAN": {"on_each_member's_sign": {"agree": 3, "disagree": 0}, "on_each_pair's_order": {"agree": 3, "disagree": 0}, "mean_difference": 0.35, "mean_absolute_difference_as_percent_of_the_mean_size": 4.5, "mean_absolute_difference_in_changes_between_members_as_percent_of_their_mean_size": 9.8}, "PBEsol against r²SCAN": {"on_each_member's_sign": {"agree": 3, "disagree": 0}, "on_each_pair's_order": {"agree": 3, "disagree": 0}, "mean_difference": 1.28, "mean_absolute_difference_as_percent_of_the_mean_size": 16.4, "mean_absolute_difference_in_changes_between_members_as_percent_of_their_mean_size": 23.2}, "RPBE against r²SCAN": {"on_each_member's_sign": {"agree": 3, "disagree": 0}, "on_each_pair's_order": {"agree": 3, "disagree": 0}, "mean_difference": -0.847, "mean_absolute_difference_as_percent_of_the_mean_size": 10.8, "mean_absolute_difference_in_changes_between_members_as_percent_of_their_mean_size": 26.2}}}]}